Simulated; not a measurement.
{"formula": "Ba3P6O6N8", "space_group": "P-3", "property": "electric field gradients and quadrupole couplings", "method": {"name": "r²SCAN", "program": "dft", "known_error": "In our tests on 74 crystals, 83 quadrupole couplings of various elements lay typically 10% from the measured ones, and within 25% four times in five, though small ones can be far off."}, "notes": ["The gradients are for atoms at rest. Vzz is the tensor's principal value of largest size. A coupling is the size of eQVzz/h, for the isotope's tabulated quadrupole moment Q (Stone, IAEA, INDC(NDS)-0833, 2021). A site's number counts its element's sites in the structure's order.", "The remaining notes are on the crystal's structure and ground state.", "The gap in r²SCAN is typically 20 to 30% too narrow, by our tests."], "values": {"sites": {"Ba1": {"Vzz_1e21_V_per_m2": 13.3, "asymmetry": 0.0, "isotope": "137Ba", "quadrupole_coupling_size_MHz": 75.8, "highest_NQR_line_MHz": 37.9}, "Ba2": {"Vzz_1e21_V_per_m2": -1.89, "asymmetry": 0.0, "isotope": "137Ba", "quadrupole_coupling_size_MHz": 10.8, "highest_NQR_line_MHz": 5.4}, "P": {"Vzz_1e21_V_per_m2": 4.36, "asymmetry": 0.23}, "O": {"Vzz_1e21_V_per_m2": 8.49, "asymmetry": 0.09, "isotope": "17O", "quadrupole_coupling_size_MHz": 5.25, "highest_NQR_line_MHz": 1.57}, "N1": {"Vzz_1e21_V_per_m2": -7.26, "asymmetry": 0.0, "Vzz_axis": "along c", "isotope": "14N", "quadrupole_coupling_size_MHz": 3.59, "highest_NQR_line_MHz": 2.69}, "N2": {"Vzz_1e21_V_per_m2": 5.75, "asymmetry": 0.45, "Vzz_axis": "at 27° to its shortest bond (to P)", "isotope": "14N", "quadrupole_coupling_size_MHz": 2.84, "highest_NQR_line_MHz": 2.45}}}, "structure": {"cell": {"a": 7.419, "c": 6.335}, "sites": [["Ba", "1a", 0, 0, 0], ["Ba", "2d", "1/3", "2/3", 0.1145], ["P", "6g", 0.1764, 0.4001, 0.6027], ["O", "6g", 0.0773, 0.368, 0.8211], ["N", "2d", "1/3", "2/3", 0.5724], ["N", "6g", 0.023, 0.3283, 0.4019]], "relaxed_in": "r²SCAN", "starting_structure": "a measured one from the Crystallography Open Database"}, "ground_state": {"method": "r²SCAN", "program": "dft", "energy_above_hull_meV_per_atom": 0, "magnetic_order": "none"}, "notes_on_the_results": {"notes": ["By Löwdin's projections, N1's p orbital along the axis of Vzz holds 1.71 electrons, and the two across it 1.38 each on average; N2's p orbital along the axis of Vzz holds 1.30 electrons, and the two across it 1.62 each on average. These counts move charge from anions to cations, so they compare only between sites with like neighbours, and to about 0.03 electron. They can explain a change of tens of percent in a gradient, but no smaller one."]}, "run_times": {"this_property": ["r²SCAN single point with electric field gradients (23 atoms, 150 k-points): 6 s on 16 vCPUs (AMD EPYC).", "r²SCAN single point (23 atoms, 150 k-points): 8 s on 16 vCPUs (AMD EPYC).", "Together these used 3.7 vCPU-minutes."]}}